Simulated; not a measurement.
{"formula": "Ca2Sn", "space_group": "Fm-3m", "property": "band gap", "method": {"name": "HSE06, without phonons or spin–orbit coupling, but for the values that name the coupling", "program": "dft", "known_error": "In our tests on 150 semiconductors to which it gave 1 to 4 eV, HSE06 missed the measured gap by 0.3 eV on average, and was up to about 1 eV too narrow in ionic ones."}, "notes": ["The change that spin–orbit coupling makes to the gap is from HSE06 made self-consistent with it.", "In our tests on 16 gaps under 4 eV, HSE06 with the coupling was 0.2 eV narrower than measured on average, and it can be 1 eV narrower in an ionic crystal."], "caution": "The crystal's structure or ground state is in some doubt; see the notes after the results.", "structure": {"cell": {"a": 7.544}, "sites": [["Ca", "8c", 0.25, 0.25, 0.25], ["Sn", "4a", 0, 0, 0]], "relaxed_in": "r²SCAN", "starting_structure": "a calculated one from the Alexandria database"}, "values": {"band_gap_eV": 1.05, "gap_type": "indirect", "valence_top_at": "L", "conduction_bottom_at": "X", "least_direct_gap_eV": 1.21, "least_direct_gap_at": "X", "band_gap_with_spin_orbit_eV": 0.93, "least_direct_gap_with_spin_orbit_eV": 1.11}, "measured": ["Measured on Ca2Sn (PbCl2 type, Pnma): band gap 0.9 eV.", "Measured on Ca2Sn (Pnma): band gap 0.9 eV (298 K, from conductivity slope or optical absorption edge, not stated which).", "Measured on Ca2Sn (Pnma): band gap 0.9 eV (298 K)."], "ground_state": {"method": "r²SCAN", "program": "dft", "energy_above_hull_meV_per_atom": 12, "band_gap_eV": 0.89, "band_gap_with_spin_orbit_eV": 0.79, "magnetic_order": "none"}, "notes_on_the_results": {"notes": ["The remaining notes are on the crystal's structure and ground state.", "The crystal lies 12 meV per atom above another structure of this formula, one from the Materials Project in space group Pnma."]}, "run_times": {"this_property": ["HSE06 single point with band energies, 2 runs (3 atoms): 4 s (3×3×3 k-mesh, bands at 2 k-points) and 9 s (5×5×5 k-mesh, bands at 3 k-points) on 16 vCPUs (AMD EPYC).", "HSE06+SOC single point with band energies (3 atoms, 3×3×3 k-mesh, bands at 2 k-points): 18 s on 16 vCPUs (AMD EPYC).", "Together these used 8.3 vCPU-minutes."]}}